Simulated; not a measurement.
{"fragment": "CCC", "formula": "C3", "face": "Ir(111)", "about": "Part of a survey of atoms and small clusters of C, B, Si and P, some with N or O, which a precursor or co-reactant might leave in the thermal atomic layer deposition of Ir on itself. The slab was cut from the crystal at rev-vdW-DF2's lattice (a = 3.859 Å), and is 11.1 Å thick, with its lowest 67% of atoms held. In rev-vdW-DF2's tests of this slab with Cl, CO and an adatom, a finer k-mesh than the energies' moved an energy of adsorption by up to 0.02 eV (1.0%), a wider cell (where the site was the same) by 0.05 eV (2.3%), and more held layers by 0.06 eV (2.9%), where the percentages are of those energies' mean size.", "method": "Plane-wave PAW DFT. rev-vdW-DF2 made the structures and vibrations, from starts that learned potentials proposed, and r²SCAN+rVV10, optB88-vdW and RPBE are single points on those structures. optB88-vdW is close kin to rev-vdW-DF2, so their agreement shows little, and RPBE has no dispersion, so it binds large fragments too weakly. A star marks what is adsorbed. Each fragment is alone in its cell on a clean face, where a film that grows is crowded and rough. Energies are electronic, with no zero-point energy unless they say so. The slab is Ir96, with its lowest 64 atoms held, in a cell of 1.03 nm² by 27.5 Å, with a dipole correction. Its k-mesh is 2×2 shifted for structures and 3×3 shifted for energies, which are extrapolated from a Gaussian smearing of 0.2 eV. Each energy had a search for lower electronic states. rev-vdW-DF2's also tested for a magnet, and the other methods have spin only where it found one. Free molecules and solids were relaxed in rev-vdW-DF2 too, in cells and meshes of their own, and each method has one cutoff for them and the slab. Atoms count as bonded within 1.22 times the sum of their covalent radii plus 0.1 Å, and hollows of different stacking aren't told apart. Wavenumbers are with the slab held still, so by the reduced mass the stretch of a bond to one of its atoms is too low, by up to about half where that atom is much the lighter.", "search": "The learned potential PET-MAD relaxed 112 starts, which were made by docking it at random sites. It then tried 64 changes to the lowest. Another learned potential relaxed 144 more starts. DFT relaxed 4 of the proposed structures.", "known_errors": ["Against 9 binding energies of H, O and small molecules on Ru, Rh and Ir, derived from measurements, the mean absolute error was 0.33 eV (29% of the mean size) in rev-vdW-DF2, 0.49 (43%) in r²SCAN+rVV10, 0.33 (29%) in optB88-vdW and 0.29 (25%) in RPBE. In rev-vdW-DF2, all of them were too strong. RPBE's error is mostly that of NH₃ and two alkanes, which it binds too weakly or not at all. In rev-vdW-DF2, 7 differences between them of over 0.2 eV (0.61 on average) were 25% off, and 100% had the right sign. So rev-vdW-DF2 missed our pass mark (0.2 eV and 25%, with differences under 50% off and 85% right in sign). Trends between faces are barely tested. No measured case had a halogen, a precursor or a large ligand, or was on Mo or a compound.", "No measured case had B, Si, P, a bare cluster or a C–C scission, and the error in an energy of formation grows with each atom.", "A random 75 early fragments were searched again, about three times as hard and from another seed. In rev-vdW-DF2 that found a state over 0.1 eV lower (3% of a mean formation energy) in 6 of them, by at most 0.8 eV. The larger ones among them had had about 50 to 65 starts on PET-MAD, where later ones have 112."], "first_starts_that_became_something_else_on_PET-MAD": {"cyclo[CCC]*": 2}, "formation_energy_eV": {"reaction": "3 CH4(g) → CCC* + 6 H2(g)", "rev-vdW-DF2": 5.52, "r²SCAN+rVV10": 5.87, "optB88-vdW": 5.68, "RPBE": 6.49, "range": "0.97 eV, 16% of their mean size (0.35 eV without RPBE)", "signs": "agree"}, "formation_energy_per_atom_eV": {"rev-vdW-DF2": 1.84, "r²SCAN+rVV10": 1.96, "optB88-vdW": 1.89, "RPBE": 2.16}, "in_rev-vdW-DF2": {"bonded": "C to 3 Ir (×2); C to 1 Ir", "bonds_to_the_slab_Å": {"C1–Ir(s)": [2.04, 2.06, 2.15], "C2–Ir(s)": [2.12], "C3–Ir(s)": [2.04, 2.06, 2.15]}, "own_bonds_Å": {"C1–C2": 1.39, "C2–C3": 1.39}, "bader_charge_e": -0.77, "bader_charges_e": {"C1": -0.29, "C2": -0.2, "C3": -0.29}, "work_function_eV": {"clean": 5.75, "with_it": 5.62}, "d_band_centre_of_the_bonded_atoms_when_clean_eV": -2.13, "largest_move_of_a_slab_atom_Å": 0.17, "wavenumbers_cm-1": "210 284 390 420 461 475 479 992 1292", "poses_and_their_eV_above_it_on_the_structures_mesh": [["C to 3 Ir (×2); C to 1 Ir", 0.0], ["C to 3 Ir (×2); C to 1 Ir", 0.08], ["C to 3 Ir (×2); C to 2 Ir", 0.3]], "structure_Å": "C1 0.00 0.00 1.36; C2 -1.30 -0.04 1.84; C3 -2.61 0.00 1.35; Ir(s) -1.30 -0.98 -0.05; Ir(s) 1.44 -0.87 0.17; Ir(s) 0.08 1.59 0.07; Ir(s) -2.70 1.59 0.07; Ir(s) -4.04 -0.87 0.16"}, "run_times": ["a search for a fragment's poses with the learned potential PET-MAD (99 atoms): 510 s on 16 vCPUs (AMD EPYC).", "relaxations with a learned potential, and not DFT (99 atoms): 13 s on one shared H100.", "rev-vdW-DF2 relaxation of a slab, 5 runs (96 to 99 atoms): 58 to 346 s each on 16 vCPUs (AMD EPYC, Intel Xeon).", "rev-vdW-DF2 single point on a slab, with a search for lower electronic states, 3 runs (96 to 99 atoms): 30 to 579 s each on 16 vCPUs (AMD EPYC).", "r²SCAN+rVV10 single point on a slab, with a search for lower electronic states, 2 runs (96 to 99 atoms): 206 to 323 s each on 16 vCPUs (AMD EPYC, Intel Xeon).", "optB88-vdW single point on a slab, with a search for lower electronic states, 2 runs (96 to 99 atoms): 52 to 164 s each on 16 vCPUs (AMD EPYC, Intel Xeon).", "RPBE single point on a slab, with a search for lower electronic states, 2 runs (96 to 99 atoms): 39 to 97 s each on 16 vCPUs (AMD EPYC, Intel Xeon).", "rev-vdW-DF2 force constants of an adsorbate by finite differences in the DFT code (99 atoms): 503 s on 16 vCPUs (AMD EPYC)."]}